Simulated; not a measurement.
{"formula": "Ru2Rh3Pt", "space_group": "Cmcm", "property": "electric field gradients and quadrupole couplings", "method": {"name": "r²SCAN", "program": "dft", "known_error": "These runs use's own PAW data, which differ from the ground state's."}, "notes": ["The gradients are for atoms at rest. Vzz is the tensor's principal value of largest size. A coupling is the size of eQVzz/h, for the isotope's tabulated quadrupole moment Q (Stone, IAEA, INDC(NDS)-0833, 2021). A site's number counts its element's sites in the structure's order.", "Spin–orbit coupling is left out, which can move the gradients at and beside Pt. In our tests it moved some heavy elements' by next to nothing, and Bi's in Bi₂Se₃ by over half.", "We haven't compared a gradient at Pt with measurement, so the known error doesn't cover it."], "caution": "Some of these results are doubtful; see the notes after them.", "values": {"sites": {"Ru1": {"Vzz_1e21_V_per_m2": 1.72, "asymmetry": 0.42, "isotope": "101Ru", "quadrupole_coupling_size_MHz": 19.1, "highest_NQR_line_MHz": 5.56}, "Ru2": {"Vzz_1e21_V_per_m2": -1.98, "asymmetry": 0.53, "isotope": "101Ru", "quadrupole_coupling_size_MHz": 22.0, "highest_NQR_line_MHz": 6.29}, "Rh1": {"Vzz_1e21_V_per_m2": null}, "Rh2": {"Vzz_1e21_V_per_m2": 1.21, "asymmetry": 0.16}, "Pt": {"Vzz_1e21_V_per_m2": 2.63, "asymmetry": 0.05, "Vzz_axis": "along b"}}}, "structure": {"cell": {"a": 2.701, "b": 14.09, "c": 8.776}, "sites": [["Ru", "4a", 0, 0, 0], ["Ru", "4c", 0, 0.4455, 0.25], ["Rh", "4c", 0, 0.107, 0.25], ["Rh", "8f", 0, 0.3382, 0.502], ["Pt", "4c", 0, 0.7791, 0.25]], "relaxed_in": "r²SCAN", "starting_structure": "a calculated one from the Alexandria database"}, "ground_state": {"method": "r²SCAN", "program": "dft", "energy_above_hull_meV_per_atom": 44, "magnetic_order": "none"}, "notes_on_the_results": {"notes": ["In 10²¹ V/m², Vzz comes out as +0.47 (asymmetry 0.28) at Rh1. That isn't given as a value, since it changes much with the k-points.", "At Pt, a coarser mesh of k-points changes the gradient by 6%.", "By Löwdin's projections in the DFT code, Pt's d orbitals hold 8.85 electrons, and dxy + dx²−y² − (dxz + dyz)/2 − dz² is +0.01, with z along the axis of Vzz. These counts move charge from anions to cations, so they compare only between sites with like neighbours, and to about 0.03 electron. A positive imbalance makes Vzz more positive, but uneven p orbitals, which aren't counted, often outweigh it.", "The gradient at Pt is what is left of large parts that cancel.", "At Ru1, Ru2 and Rh2, a coarser mesh of k-points may change the gradient by up to a quarter, or by 0.04 × 10²¹ V/m² where it is small."]}, "run_times": {"this_property": ["r²SCAN single point with electric field gradients (12 atoms, 1,344 k-points): 1.9 min on 4 vCPUs (Intel Xeon).", "r²SCAN single point with electric field gradients on a coarser k-mesh as a check (12 atoms, 540 k-points): 46 s on 4 vCPUs (Intel Xeon).", "r²SCAN single point (12 atoms, 540 k-points): 56 s on 4 vCPUs (Intel Xeon).", "Together these used 14 vCPU-minutes."]}}